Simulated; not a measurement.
{"formula": "AgCu4(PO4)3", "space_group": "C2/c", "property": "relaxed structure and formation energy", "method": {"name": "r²SCAN+U (U = 3 eV on Cu)", "program": "dft", "known_error": "On oxides, oxysalts and halides of mono- and divalent Cu in our tests, each left out of the fit of its elements' energies, it missed measured formation enthalpies by 0.02 eV per atom on average. Its competing phases and elements may have used any of our builds. Put on one zero, their energies agreed within 0.13 meV per atom in nine of ten, but about one magnetic run in fifty ended in another state."}, "notes": ["A learned potential took the relaxation's first steps, and DFT finished it. No distortion of lower symmetry was looked for, except any that an order of spins or orbitals brings, so the crystal may be unstable against one.", "The hull is built from a list of measured and predicted phases of these elements, in the same method. Most of those were relaxed by a learned potential and then loosely by DFT, which in a few left the potential's cell as it was.", "The energies of the metals with a U, and of O₂, F₂ and Cl₂, each have a shift that is fitted to measured formation enthalpies.", "A label such as Cu1 counts that element's sites, in the structure's order.", "The formation energy is relative to fcc Ag, Cu's fitted energy, black P (measured enthalpies usually start from red P or else from white P, which lies higher) and O₂'s fitted energy.", "Our list of phases has no other structure of this formula, so none was compared.", "Its gap is called direct or indirect in the zone of the magnetic cell, which is twice as large as the crystal's primitive cell and folds its bands.", "In our tests on ten oxides and oxychlorides of divalent Cu, the gap in r²SCAN with a U missed measured ones by 0.4 eV on average, and was from 1.0 too narrow to 0.4 too wide.", "r²SCAN+U can choose the wrong magnetic order, or give one to a crystal that really has none.", "Where Cu is beyond divalent, the gap and the moments can be false: r²SCAN with a U gave both to LaCuO₃, whose films are paramagnetic metals (Wang et al., arXiv:2504.07369, 2025)."], "caution": "Some of these results are doubtful; see the notes after them.", "values": {"formation_energy_eV_per_atom": -1.698, "energy_above_hull_meV_per_atom": 12, "band_gap_eV": 1.39, "gap_is_direct": true, "least_direct_gap_eV": 1.39, "density_g_per_cm3": 4.76, "volume_Å3_per_atom": 11.28, "magnetic_order": "antiferromagnetic", "kind_of_order_is_decided_in_this_method": true, "net_moment_μB_per_formula_unit": 0.0, "dimensions_of_bonding": 3, "is_polar": false, "nearest_neighbours_Å": {"P–O": 1.52, "Cu–O": 1.92, "Ag–O": 2.47}, "neighbours": {"Ag": "8 O at 2.47 to 2.82 Å [2 more O at 3.30 Å]", "Cu1": "4 O at 1.92 Å [CuO₄, with angles of 74, 86, 102 and 164°]", "Cu2": "6 O (2 at 1.98, 2 at 2.02 and 2 at 2.53 Å)", "Cu3": "6 O (4 at 1.93 to 1.98, 1 at 2.28 and 1 at 2.60 Å)", "P1 and P2": "4 O at 1.52 to 1.58 Å", "O1 and O4": "1 P at 1.52 to 1.55 Å, 2 Cu (1 at 1.98 and 1 at 2.28 to 2.53 Å) and 1 Ag at 2.65 to 2.66 Å", "O2 and O3": "1 P at 1.58 Å and 2 Cu at 1.92 to 2.02 Å", "O5": "1 P at 1.53 Å, 1 Cu at 1.96 Å (P–O–Cu 147°) and 2 Ag at 2.47 and 2.82 Å", "O6": "1 P at 1.52 Å and 2 Cu at 1.94 and 2.60 Å"}, "shortest_distances_of_other_pairs_Å": {"Cu–Cu": 2.94, "Ag–P": 3.15, "Ag–Cu": 3.3, "Ag–Ag": 3.59}, "lowest_mixture_of_other_formulas": [{"formula": "Cu3(PO4)2", "space_group": "P-1", "share_of_atoms": 0.867, "formation_energy_eV_per_atom": -1.772, "structure_is_from": "the Materials Project"}, {"formula": "Ag3PO4", "space_group": "C2/c", "share_of_atoms": 0.133, "formation_energy_eV_per_atom": -1.308, "structure_is_by_analogy": true}], "energy_above_that_mixture_meV_per_atom": 12}, "structure": {"cell": {"a": 12.029, "b": 12.098, "c": 7.126, "beta": 119.53}, "sites": [["Ag", "4e", 0, 0.0168, 0.25], ["Cu", "4e", 0, 0.4948, 0.25], ["Cu", "4e", 0, 0.7376, 0.25], ["Cu", "8f", 0.2244, 0.162, 0.6502], ["P", "4e", 0, 0.279, 0.25], ["P", "8f", 0.2324, 0.1138, 0.1164], ["O", "8f", 0.0462, 0.2089, 0.4521], ["O", "8f", 0.098, 0.3677, 0.2559], ["O", "8f", 0.1246, 0.3891, 0.8368], ["O", "8f", 0.1486, 0.1619, 0.8877], ["O", "8f", 0.1852, 0.0035, 0.6185], ["O", "8f", 0.2277, 0.1835, 0.2904]], "relaxed_in": "r²SCAN+U (U = 3 eV on Cu)", "before_relaxation": {"source": "a guess, made by putting other elements into another crystal's structure, and relaxing or resizing it with learned potentials", "space_group": "C2/c", "cell": {"a": 12.016, "b": 12.023, "c": 7.269, "beta": 119.86}, "sites": [["Ag", "4e", 0, 0.0166, 0.25], ["Cu", "4e", 0, 0.4926, 0.25], ["Cu", "4e", 0, 0.7392, 0.25], ["Cu", "8f", 0.2261, 0.165, 0.654], ["P", "4e", 0, 0.2768, 0.25], ["P", "8f", 0.2321, 0.1124, 0.1127], ["O", "8f", 0.0468, 0.2077, 0.4496], ["O", "8f", 0.0997, 0.368, 0.2624], ["O", "8f", 0.1247, 0.3902, 0.8396], ["O", "8f", 0.1488, 0.1605, 0.8869], ["O", "8f", 0.1838, 0.0056, 0.6164], ["O", "8f", 0.2255, 0.1821, 0.2831]]}}, "notes_on_the_results": {"notes": ["Through its 8 O, Ag shares edges with 2 Ag, 5 Cu and 3 P, and corners with 2 Cu and 2 P. Through its 4 O, Cu1 shares edges with 1 Cu and 1 P, and corners with 2 Cu (Cu–O–Cu 136°) and 2 P. Through its 6 O, Cu2 shares edges with 1 Ag and 3 Cu, and corners with 2 Ag and 6 P. Through its 6 O, Cu3 shares edges with 2 Ag and 2 Cu, and corners with 1 Cu (Cu–O–Cu 136°) and 6 P. Through its 4 O, P1 shares edges with 1 Ag and 1 Cu, and corners with 6 Cu. Through its 4 O, P2 shares an edge with 1 Ag, and corners with 1 Ag and 7 Cu.", "The Ag₃PO₄ in the mixture lies 12 meV per atom below a measured form, which is in space group P-43n (COD 1007043).", "The relaxed crystal is itself among the listed phases, one built by analogy with a form of AgCu₄As₃O₁₂.", "Occupations of the d shells' natural orbitals, out of 1 for each spin, with U = 3 eV on Cu: Cu1, majority 1.00 × 3, 0.99, 0.98 and minority 1.00 × 3, 0.98, 0.36; Cu2, majority 1.00 × 3, 0.99 × 2 and minority 1.00 × 3, 0.99, 0.27; Cu3, majority 1.00 × 2, 0.99 × 3 and minority 1.00 × 3, 0.99, 0.27.", "The electrons with a U may settle in several states, and this is the lowest that a search found in this cell."]}, "run_times": {"relaxation_and_ground_state": ["The learned potential PET-MAD, first guess at the structure, which DFT may not use (40 atoms): 23 s on 4 vCPUs (AMD EPYC).", "r²SCAN+U single point, 65 runs (spin-polarised): from 13 s (40 atoms, 24 k-points, light settings) to 81 s (80 atoms, 48 k-points) on 16 vCPUs (AMD EPYC), summing to 30 min.", "r²SCAN+U single point (40 atoms, 24 k-points, light settings): 17 s on 4 vCPUs (AMD EPYC).", "r²SCAN+U search for the lowest filling of the orbitals (40 atoms, 8 k-points, spin-polarised, light settings): 8.5 min on 4 vCPUs (AMD EPYC).", "r²SCAN+U search for the lowest filling of the orbitals (80 atoms, 4 k-points, spin-polarised, light settings): 51 s on 16 vCPUs (AMD EPYC).", "r²SCAN+U relaxation, 3 runs (spin-polarised): from 31 s (40 atoms, 24 k-points, 6 steps) to 53 s (80 atoms, 12 k-points, 5 steps) on 16 vCPUs (AMD EPYC), summing to 2.1 min.", "r²SCAN+U single point with band energies, 2 runs (80 atoms, 48 k-points, spin-polarised): 1.8 min (bands at 17 k-points) and 3.0 min (bands at 54 k-points) on 16 vCPUs (AMD EPYC).", "Together these used 11 vCPU-hours."]}}